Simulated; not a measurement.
{"formula": "Ba2YInSe5", "space_group": "Cmc2_1", "property": "a U for most anions' p and metals' d shells, and the gap", "method": {"name": "ACBN0, starting from the crystal as relaxed in r²SCAN+rVV10", "program": "Octopus 16.4; Quantum ESPRESSO 7.5", "run_in": "PBEsol+U by ACBN0", "as_run": ["Octopus calculated a U, less its J, for each shell below, from its own orbitals and occupations by ACBN0, self-consistently in PBEsol, without spin or spin–orbit coupling and with no atom moved."], "by_quantity": ["band gap: PBEsol with ACBN0's U's"], "in_general": "ACBN0 gives most anions' p shells and most metals' filled or filling d shells a U, from their Hartree–Fock energy, self-consistently in PBEsol without spin–orbit coupling. Its orbitals aren't orthogonalised, which can change gaps by 1 eV. A magnet starts from its ground state's order, and its orbitals' states aren't searched. On 67 crystals, four magnetic, our tests missed measured gaps by 0.5 eV on average, and by up to 2.4. Octopus calculates the U's and the bands, and Quantum ESPRESSO checks the gap with the same U's. Our own scripts read the gaps from them."}, "notes": ["Octopus calculated a U, less its J, for each shell below, from its own orbitals and occupations by ACBN0, self-consistently in PBEsol, without spin or spin–orbit coupling and with no atom moved.", "The band edges were sought on the k-mesh, and at the ground state's own edges and nearest valleys."], "values": {"band_gap_by_ACBN0_in_eV": 1.95, "mean_U_of_the_most_electronegative_anion's_p_shell_by_ACBN0_in_eV": 4.4}, "structure": {"cell": {"a": 4.27, "b": 18.811, "c": 13.322}, "sites": [["Ba", "4a", 0, 0.1172, 0], ["Ba", "4a", 0, 0.1325, 0.3679], ["Y", "4a", 0, 0.2107, 0.6639], ["In", "4a", 0, 0.4482, 0.2449], ["Se", "4a", 0, 0.05, 0.6314], ["Se", "4a", 0, 0.291, 0.0238], ["Se", "4a", 0, 0.3129, 0.3127], ["Se", "4a", 0, 0.3568, 0.6813], ["Se", "4a", 0, 0.4948, 0.9163]], "relaxed_in": "r²SCAN+rVV10", "starting_structure": "a measured one from the Crystallography Open Database"}, "notes_on_the_results": {"notes": ["Hubbard U: In 4d 15.32, Y 4d 0.08, Se1 4p 4.97, Se2 4p 4.15, Se3 4p 4.71, Se4 4p 3.89 and Se5 4p 4.14 eV. No other shell gets one. A state counts towards a U by its share on that shell, so the U is smaller, often by half, where the shell's band mixes with another.", "Band gap: those U's give 1.95 eV (Quantum ESPRESSO, which checks it, gives 1.97 eV). It is direct. In plain PBEsol, on the same structure, the gap is 1.10 eV."]}, "run_times": {"this_calculation": ["Octopus, PBEsol ACBN0 self-consistent DFT+U ground state with a second run without U (18 atoms, 16 k-points, 26×58×78 real-space grid): 1.9 h on 32 vCPUs (Intel Xeon)."]}}